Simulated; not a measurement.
{"material": "amorphous Hf₀.₇Ta₀.₃O₂.₁₅ on monolayer MoSe₂", "family": "amorphous insulators on monolayer channels", "design": {"channel": "MoSe2", "host": "Hf", "guest": "Ta", "share": 0.3, "nitrogen": 0}, "what": "one periodic stack of amorphous Hf₀.₇Ta₀.₃O₂.₁₅ and monolayer MoSe₂, with two interfaces", "formula": "Hf28Mo12Ta12H8O90Se24", "method": "A stack is periodic, with one perfect trigonal prismatic sheet of 12 formula units between the two faces of a film of the insulator. The film was melted and quenched alone by the learned potential PET-MAD, with every mass set to 25 u, and four hydrogens on each face, which extra anions balance (two H₂O in an oxide). Restraints kept it within 21 Å, the anions apart, and each hydrogen on an anion near its face. That potential, with D3's dispersion, laid the sheet on the film and set the stack's height. Then r²SCAN+rVV10 relaxed its atoms for up to about eight steps at Γ, and r²SCAN at one other k-point lined up the sheet and the film's middle by the potentials at their atoms. The insulator's edges are medians over 6 cells of the glass alone, which PET-MAD quenched and r²SCAN relaxed. They are from PBE0 with 1/ε∞ of exact exchange, in one snapshot of PET-MAD's zero-point and 300 K vibrations. The sheet is cut from the 2H crystal, as r²SCAN+rVV10 relaxes that. Its edges are the free sheet's in HSE06, each moved as spin–orbit coupling moves r²SCAN's. The code is our DFT code, but for the crystal, the spin–orbit shifts and the glass's ε∞, which are VASP's.", "check_against_measurements": {"summary": "This method failed its check, against 20 barriers for holes by photoemission on MoS₂ and WS₂ of one or more layers. A change of insulator was 1.31 eV off (root mean square), where 0.5 was allowed and predicting no change gives 1.28. The values were 1.0 eV off, and the worst, one each of TiO₂ and ZnO, 2.5 eV. Three changes of channel on silica were 0.95 eV off, against 0.57. Six conduction edges by internal photoemission were from 0.4 eV too low to 1.4 eV too high. These figures are from before hydrogen was tethered to the anions in the melt. The channel's gap, which the barrier for electrons subtracts, is unchecked, as are the density, the permittivity and the bonds.", "properties": {}}, "caveats": ["The barriers rest on the dipoles of the film's faces, which the potential and the assumed amount of hydrogen set, and the standard errors leave that out. The potential feels no long-range field, and nothing keeps a film unpolarised. So a stack's barriers are for the film's middle, between faces whose own can differ by 2 eV. An insulator that is grown on a sheet may meet it quite differently, and its screening of the sheet's gap isn't included.", "A stack has a gap if r²SCAN gives it over 0.3 eV at its one k-point. The others are averaged in, and the mean is unsound if they are the majority.", "By our own rule, a cell is partly crystallised if its cations' strongest Bragg peak is over half a perfect crystal's. Glassy ones have 0.15 to 0.4 of it, and some lie between.", "The hybrid's gaps of these glasses can miss those of real films by about 2 eV either way. Silica's is 9.9 eV against a measured 8.9 (Afanas'ev and Stesmans, 2000).", "The quick quench leaves defects in some films, such as molecules of water, or silicon with under four anions."], "this_stack": {"electron_barrier_ev": 0.876, "hole_barrier_ev": 3.09, "r2scan_gap_at_one_k_point_ev": 1.987}, "mean_of_all_stacks": {"electron_barrier_ev": 1.272, "hole_barrier_ev": 2.693, "percent_with_a_gap": 100.0}, "partly_crystallised": false, "strongest_bragg_peak_of_the_cations": 0.201, "closest_pair_across_without_hydrogen": {"atoms": "Se–O", "angstrom": 2.8}, "hydrogens_on_no_anion": 0, "oxygens_with_two_or_more_hydrogens": 0, "quench_ps": 13.8, "structure_from_learned_potential": {"lattice_angstrom": [[11.46, 0.0, 0.0], [-5.73, 9.924, 0.0], [0.0, 0.0, 24.241]], "sites_fractional": [["Mo", 0.1672, 0.7024, 0.0711], ["Se", 0.835, 0.3689, 0.0024], ["Se", 0.8324, 0.3676, 0.1396], ["Mo", 0.3339, 0.0361, 0.0713], ["Se", 0.0006, 0.7023, 0.0032], ["Se", 0.0002, 0.7014, 0.1395], ["Mo", 0.1658, 0.2035, 0.0734], ["Se", 0.8353, 0.8694, 0.0025], ["Se", 0.8329, 0.8677, 0.1394], ["Mo", 0.3343, 0.5372, 0.0709], ["Se", 0.0011, 0.2023, 0.0037], ["Se", 0.9974, 0.2013, 0.1408], ["Mo", 0.5015, 0.8694, 0.0708], ["Se", 0.1663, 0.5349, 0.0029], ["Se", 0.1669, 0.5359, 0.1392], ["Mo", 0.5014, 0.3687, 0.0709], ["Se", 0.1665, 0.0401, 0.0057], ["Se", 0.1667, 0.0347, 0.1404], ["Mo", 0.6685, 0.7018, 0.0702], ["Se", 0.3323, 0.3681, 0.0037], ["Se", 0.3361, 0.3731, 0.139], ["Mo", 0.8335, 0.035, 0.0713], ["Se", 0.5008, 0.7024, 0.0022], ["Se", 0.5037, 0.7034, 0.138], ["Mo", 0.6682, 0.202, 0.0702], ["Se", 0.3339, 0.8694, 0.0029], ["Se", 0.3343, 0.869, 0.1392], ["Mo", 0.8337, 0.5342, 0.0711], ["Se", 0.4995, 0.2014, 0.0022], ["Se", 0.5028, 0.2021, 0.1384], ["Mo", 0.0, 0.8687, 0.0715], ["Se", 0.6674, 0.5341, 0.0022], ["Se", 0.6675, 0.5353, 0.139], ["Mo", 0.9992, 0.368, 0.0717], ["Se", 0.6679, 0.0349, 0.0021], ["Se", 0.6671, 0.0358, 0.1391], ["Hf", 0.6749, 0.4407, 0.4728], ["O", 0.1637, 0.0528, 0.8115], ["O", 0.5491, 0.5143, 0.7096], ["Hf", 0.1378, 0.3599, 0.5573], ["O", 0.018, 0.6976, 0.8336], ["Ta", 0.0782, 0.028, 0.5626], ["O", 0.9968, 0.3872, 0.3715], ["O", 0.3732, 0.6824, 0.2529], ["O", 0.513, 0.3755, 0.5858], ["O", 0.9819, 0.4171, 0.7859], ["Ta", 0.1168, 0.6558, 0.4969], ["O", 0.5089, 0.9486, 0.2732], ["O", 0.0797, 0.1757, 0.6044], ["Hf", 0.4954, 0.6236, 0.7609], ["Hf", 0.5721, 0.2326, 0.7538], ["O", 0.1754, 0.8761, 0.7129], ["O", 0.5189, 0.6499, 0.6017], ["O", 0.6577, 0.1475, 0.3562], ["O", 0.9312, 0.9319, 0.6195], ["O", 0.3237, 0.4673, 0.7908], ["O", 0.1776, 0.6375, 0.761], ["Hf", 0.988, 0.8168, 0.6745], ["O", 0.3092, 0.1448, 0.6412], ["Hf", 0.3876, 0.3294, 0.6679], ["O", 0.7772, 0.0161, 0.6587], ["Ta", 0.6429, 0.3102, 0.5887], ["Hf", 0.7103, 0.8102, 0.6319], ["Hf", 0.1499, 0.4512, 0.4253], ["Hf", 0.8819, 0.2103, 0.798], ["O", 0.328, 0.5497, 0.3837], ["Hf", 0.6342, 0.9707, 0.7202], ["Hf", 0.6073, 0.9881, 0.5743], ["O", 0.2606, 0.6575, 0.4551], ["O", 0.4015, 0.2566, 0.7492], ["Hf", 0.3125, 0.9779, 0.6486], ["O", 0.5543, 0.721, 0.3496], ["Hf", 0.2554, 0.2499, 0.8005], ["Hf", 0.804, 0.3397, 0.3358], ["O", 0.4659, 0.8041, 0.7591], ["O", 0.2213, 0.8419, 0.5024], ["O", 0.9473, 0.9256, 0.5092], ["O", 0.9291, 0.869, 0.8526], ["O", 0.3096, 0.4037, 0.6001], ["Ta", 0.988, 0.4998, 0.6243], ["O", 0.7342, 0.3418, 0.4207], ["Hf", 0.8113, 0.8365, 0.7825], ["O", 0.2511, 0.5884, 0.5684], ["O", 0.2614, 0.1089, 0.5177], ["O", 0.5294, 0.6815, 0.4797], ["Ta", 0.1817, 0.0361, 0.3498], ["Hf", 0.7302, 0.7671, 0.4952], ["O", 0.5547, 0.223, 0.8337], ["Hf", 0.4634, 0.5025, 0.54], ["Hf", 0.9598, 0.5743, 0.7719], ["Hf", 0.379, 0.5521, 0.3054], ["Hf", 0.6578, 0.1344, 0.4424], ["O", 0.7679, 0.6278, 0.4319], ["O", 0.1766, 0.9194, 0.9149], ["O", 0.8228, 0.1392, 0.4703], ["O", 0.6699, 0.5897, 0.5287], ["O", 0.2886, 0.8916, 0.8144], ["O", 0.4744, 0.3785, 0.4719], ["O", 0.7113, 0.8861, 0.5538], ["O", 0.5723, 0.2136, 0.5116], ["O", 0.6279, 0.3218, 0.3005], ["Hf", 0.7262, 0.5231, 0.6925], ["Hf", 0.1505, 0.4245, 0.7411], ["O", 0.3528, 0.5682, 0.6962], ["O", 0.0364, 0.6311, 0.5697], ["Ta", 0.4706, 0.9881, 0.3453], ["O", 0.9705, 0.3458, 0.5906], ["Ta", 0.9123, 0.6907, 0.3773], ["O", 0.5345, 0.8539, 0.6381], ["O", 0.0817, 0.845, 0.3517], ["Hf", 0.0267, 0.2487, 0.3209], ["Hf", 0.9438, 0.0751, 0.4447], ["Ta", 0.1295, 0.8912, 0.8457], ["O", 0.4431, 0.058, 0.4225], ["O", 0.1257, 0.0498, 0.4211], ["O", 0.117, 0.263, 0.407], ["O", 0.8844, 0.2668, 0.2831], ["O", 0.3584, 0.22, 0.2412], ["O", 0.7008, 0.1578, 0.7516], ["O", 0.457, 0.0164, 0.7133], ["O", 0.6765, 0.1673, 0.605], ["O", 0.8859, 0.0705, 0.3631], ["O", 0.2791, 0.4184, 0.4898], ["O", 0.2032, 0.3922, 0.291], ["O", 0.9715, 0.9557, 0.7222], ["Ta", 0.3033, 0.8173, 0.7489], ["Ta", 0.3557, 0.66, 0.6324], ["O", 0.9729, 0.6189, 0.6871], ["O", 0.7852, 0.8823, 0.4286], ["O", 0.0894, 0.1831, 0.507], ["O", 0.352, 0.8141, 0.3647], ["O", 0.6416, 0.6981, 0.8159], ["O", 0.5382, 0.9652, 0.4968], ["O", 0.856, 0.6997, 0.7453], ["Hf", 0.3829, 0.024, 0.5027], ["O", 0.5998, 0.9367, 0.3939], ["O", 0.0592, 0.452, 0.4946], ["O", 0.4894, 0.4634, 0.296], ["O", 0.874, 0.5482, 0.334], ["O", 0.664, 0.7906, 0.7144], ["O", 0.7318, 0.9305, 0.2738], ["Ta", 0.735, 0.8784, 0.3471], ["O", 0.8049, 0.2085, 0.8697], ["O", 0.4218, 0.9875, 0.5824], ["O", 0.7717, 0.432, 0.5387], ["O", 0.3489, 0.2813, 0.8728], ["Hf", 0.2709, 0.2461, 0.4549], ["O", 0.5745, 0.3132, 0.6722], ["O", 0.8268, 0.7813, 0.339], ["O", 0.7977, 0.426, 0.6387], ["O", 0.0062, 0.6529, 0.4397], ["Hf", 0.4488, 0.7425, 0.4179], ["O", 0.9632, 0.2561, 0.7123], ["O", 0.1291, 0.9092, 0.6045], ["O", 0.0774, 0.2552, 0.8047], ["O", 0.1997, 0.2783, 0.7071], ["O", 0.2968, 0.7776, 0.6616], ["O", 0.3563, 0.0631, 0.3189], ["O", 0.7506, 0.4317, 0.7592], ["O", 0.7867, 0.0022, 0.7777], ["O", 0.7923, 0.6877, 0.6409], ["O", 0.1007, 0.1027, 0.3065], ["Ta", 0.4559, 0.2901, 0.3069], ["O", 0.3426, 0.2408, 0.374], ["Hf", 0.9873, 0.1161, 0.6785], ["O", 0.1301, 0.5074, 0.6663], ["H", 0.3004, 0.6517, 0.2267], ["H", 0.6722, 0.9636, 0.2617], ["H", 0.3326, 0.2735, 0.2187], ["H", 0.4564, 0.8539, 0.2604], ["H", 0.8776, 0.8037, 0.8807], ["H", 0.7227, 0.2117, 0.8744], ["H", 0.499, 0.2503, 0.8541], ["H", 0.3128, 0.2061, 0.8979]]}, "structure_after_r2scan": {"lattice_angstrom": [[11.46, 0.0, 0.0], [-5.73, 9.924, 0.0], [0.0, 0.0, 24.241]], "sites_fractional": [["Mo", 0.1919, 0.7434, 0.0718], ["Se", 0.8601, 0.4099, 0.0031], ["Se", 0.8579, 0.4076, 0.141], ["Mo", 0.3589, 0.0763, 0.0716], ["Se", 0.0229, 0.7395, 0.004], ["Se", 0.0252, 0.7429, 0.1407], ["Mo", 0.1919, 0.2437, 0.0733], ["Se", 0.8593, 0.909, 0.0024], ["Se", 0.8591, 0.9089, 0.1399], ["Mo", 0.3598, 0.5772, 0.0723], ["Se", 0.0266, 0.2432, 0.0037], ["Se", 0.0233, 0.2411, 0.1412], ["Mo", 0.5255, 0.9097, 0.0714], ["Se", 0.1922, 0.576, 0.0037], ["Se", 0.1916, 0.5767, 0.1401], ["Mo", 0.526, 0.4095, 0.0721], ["Se", 0.1925, 0.0796, 0.0042], ["Se", 0.1905, 0.0736, 0.1402], ["Mo", 0.6929, 0.7427, 0.0712], ["Se", 0.3585, 0.4096, 0.0042], ["Se", 0.3602, 0.4112, 0.1413], ["Mo", 0.8588, 0.0754, 0.0714], ["Se", 0.5252, 0.7424, 0.0029], ["Se", 0.5288, 0.7452, 0.1396], ["Mo", 0.6936, 0.2425, 0.0711], ["Se", 0.358, 0.9096, 0.0029], ["Se", 0.3592, 0.9101, 0.1404], ["Mo", 0.8582, 0.5744, 0.0727], ["Se", 0.5258, 0.2431, 0.0029], ["Se", 0.5281, 0.2422, 0.1393], ["Mo", 0.0252, 0.9087, 0.0713], ["Se", 0.6926, 0.5749, 0.0033], ["Se", 0.6921, 0.5765, 0.1408], ["Mo", 0.0248, 0.4085, 0.0724], ["Se", 0.6923, 0.0753, 0.0026], ["Se", 0.6924, 0.0756, 0.14], ["Hf", 0.6798, 0.4297, 0.4801], ["O", 0.1434, 0.0343, 0.8069], ["O", 0.5196, 0.4899, 0.7045], ["Hf", 0.1278, 0.3489, 0.5551], ["O", 0.9974, 0.6819, 0.8296], ["Ta", 0.0838, 0.0262, 0.5667], ["O", 0.0046, 0.3806, 0.3727], ["O", 0.3844, 0.6828, 0.2539], ["O", 0.502, 0.3648, 0.5882], ["O", 0.9573, 0.3966, 0.7822], ["Ta", 0.1345, 0.6516, 0.5022], ["O", 0.5245, 0.9498, 0.2754], ["O", 0.0512, 0.1634, 0.6023], ["Hf", 0.4662, 0.6029, 0.7564], ["Hf", 0.5463, 0.2095, 0.7536], ["O", 0.1604, 0.8663, 0.7122], ["O", 0.5078, 0.6414, 0.6013], ["O", 0.6693, 0.1458, 0.3606], ["O", 0.9306, 0.9225, 0.6207], ["O", 0.2933, 0.4481, 0.7844], ["O", 0.1508, 0.6215, 0.7554], ["Hf", 0.9754, 0.7993, 0.6726], ["O", 0.252, 0.1181, 0.6325], ["Hf", 0.364, 0.3069, 0.6632], ["O", 0.7596, 0.9944, 0.657], ["Ta", 0.6144, 0.2698, 0.5926], ["Hf", 0.698, 0.7913, 0.6313], ["Hf", 0.1613, 0.4488, 0.4244], ["Hf", 0.8567, 0.1891, 0.7946], ["O", 0.3387, 0.5455, 0.3825], ["Hf", 0.6119, 0.9496, 0.7189], ["Hf", 0.6296, 0.9874, 0.5759], ["O", 0.2725, 0.6531, 0.4547], ["O", 0.3734, 0.2341, 0.7447], ["Hf", 0.3001, 0.972, 0.6464], ["O", 0.5652, 0.7187, 0.3492], ["Hf", 0.2308, 0.232, 0.7971], ["Hf", 0.814, 0.3368, 0.3393], ["O", 0.4414, 0.7844, 0.756], ["O", 0.2562, 0.8323, 0.5197], ["O", 0.9544, 0.9213, 0.5114], ["O", 0.9042, 0.8526, 0.8502], ["O", 0.2971, 0.3916, 0.5982], ["Ta", 0.9473, 0.4704, 0.6185], ["O", 0.7496, 0.3408, 0.4262], ["Hf", 0.7838, 0.8113, 0.7813], ["O", 0.2453, 0.5853, 0.5646], ["O", 0.2639, 0.0981, 0.5166], ["O", 0.5388, 0.6751, 0.4795], ["Ta", 0.1904, 0.0323, 0.3495], ["Hf", 0.7406, 0.7548, 0.4949], ["O", 0.514, 0.1859, 0.8322], ["Hf", 0.4614, 0.4943, 0.5397], ["Hf", 0.9353, 0.5553, 0.7693], ["Hf", 0.3865, 0.5474, 0.304], ["Hf", 0.6679, 0.1329, 0.4455], ["O", 0.786, 0.6258, 0.4389], ["O", 0.1509, 0.9119, 0.9134], ["O", 0.8288, 0.1301, 0.4743], ["O", 0.668, 0.578, 0.5322], ["O", 0.2648, 0.8687, 0.8149], ["O", 0.4792, 0.3732, 0.4732], ["O", 0.715, 0.8728, 0.5542], ["O", 0.5756, 0.2142, 0.509], ["O", 0.6384, 0.3206, 0.3049], ["Hf", 0.7022, 0.5071, 0.6917], ["Hf", 0.121, 0.4071, 0.7349], ["O", 0.3248, 0.5589, 0.6907], ["O", 0.0217, 0.612, 0.5676], ["Ta", 0.4818, 0.9844, 0.3469], ["O", 0.9548, 0.3346, 0.5808], ["Ta", 0.9292, 0.6902, 0.3823], ["O", 0.5203, 0.8491, 0.634], ["O", 0.0934, 0.8414, 0.352], ["Hf", 0.0325, 0.2415, 0.3218], ["Hf", 0.9502, 0.0673, 0.4468], ["Ta", 0.1061, 0.8761, 0.8444], ["O", 0.4496, 0.0501, 0.4247], ["O", 0.1316, 0.0439, 0.4207], ["O", 0.1232, 0.2574, 0.4081], ["O", 0.8889, 0.2595, 0.2857], ["O", 0.3698, 0.2207, 0.2419], ["O", 0.6773, 0.1374, 0.7485], ["O", 0.432, 0.9954, 0.7142], ["O", 0.7044, 0.1694, 0.6013], ["O", 0.893, 0.0657, 0.366], ["O", 0.2809, 0.4125, 0.4892], ["O", 0.2103, 0.3876, 0.2932], ["O", 0.9434, 0.9282, 0.722], ["Ta", 0.28, 0.8035, 0.7481], ["Ta", 0.347, 0.6603, 0.6283], ["O", 0.9474, 0.6009, 0.6846], ["O", 0.7903, 0.8757, 0.4302], ["O", 0.0989, 0.1773, 0.5079], ["O", 0.3626, 0.81, 0.3649], ["O", 0.6098, 0.6727, 0.8116], ["O", 0.5475, 0.9696, 0.5031], ["O", 0.8262, 0.6724, 0.7445], ["Hf", 0.3906, 0.0218, 0.504], ["O", 0.6066, 0.9323, 0.3972], ["O", 0.0645, 0.4488, 0.4921], ["O", 0.4991, 0.4605, 0.2986], ["O", 0.8896, 0.5463, 0.3401], ["O", 0.6378, 0.768, 0.7115], ["O", 0.7499, 0.9287, 0.2751], ["Ta", 0.7464, 0.8724, 0.3482], ["O", 0.7746, 0.1887, 0.8644], ["O", 0.4504, 0.0477, 0.5888], ["O", 0.7623, 0.4142, 0.5498], ["O", 0.3324, 0.274, 0.8667], ["Hf", 0.2767, 0.2399, 0.4548], ["O", 0.5289, 0.2591, 0.6692], ["O", 0.8385, 0.776, 0.3434], ["O", 0.7619, 0.3929, 0.6466], ["O", 0.0348, 0.6718, 0.4447], ["Hf", 0.4584, 0.7356, 0.4174], ["O", 0.9352, 0.2324, 0.7088], ["O", 0.1173, 0.883, 0.6034], ["O", 0.0491, 0.2267, 0.8001], ["O", 0.175, 0.2605, 0.7027], ["O", 0.2805, 0.7732, 0.6546], ["O", 0.3679, 0.0609, 0.3205], ["O", 0.7173, 0.4075, 0.7578], ["O", 0.7594, 0.978, 0.7762], ["O", 0.7781, 0.6718, 0.6396], ["O", 0.106, 0.0962, 0.3068], ["Ta", 0.4655, 0.2873, 0.3081], ["O", 0.3487, 0.2357, 0.3746], ["Hf", 0.9735, 0.0984, 0.6785], ["O", 0.0899, 0.4809, 0.6615], ["H", 0.3161, 0.6611, 0.226], ["H", 0.7069, 0.9763, 0.2597], ["H", 0.3498, 0.2782, 0.219], ["H", 0.4753, 0.8552, 0.2619], ["H", 0.8627, 0.8143, 0.8854], ["H", 0.6895, 0.1819, 0.8736], ["H", 0.4589, 0.2139, 0.8527], ["H", 0.3038, 0.2363, 0.903]]}, "definitions": "The barrier for holes is the channel's valence edge less the insulator's, and that for electrons is the insulator's conduction edge less the channel's. By our own rule, the glass's valence edge passes over one filled level for every 20 anions, which in oxides usually puts it 0.2 to 0.7 eV under the highest, and with nitrogen can put it further. Its conduction edge passes over up to as many empty levels that are spread over fewer than ten atoms.", "run_times": ["r²SCAN and HSE06 on the channel in our DFT code, 2 runs (3 to 12 atoms): 10 to 58 s each on 16 vCPUs (AMD EPYC).", "melt, quench and vibrations of the glass with PET-MAD, 6 runs (104 atoms): 1,465 to 3,469 s each on 4 vCPUs (AMD EPYC, Intel Xeon).", "r²SCAN relaxation of the glass in our DFT code, 6 runs (104 atoms): 164 to 480 s each on 16 vCPUs (AMD EPYC).", "levels of the glass in our DFT code, once with HSE06 and twice with dielectric-dependent PBE0, 6 runs (104 atoms): 425 to 805 s each on 16 vCPUs (AMD EPYC, Intel Xeon).", "melt and quench of the film with PET-MAD, 16 runs (138 atoms): 1,386 to 2,705 s each on 4 vCPUs (AMD EPYC, Intel Xeon).", "relaxation of the sheet on the film with PET-MAD and D3, 16 runs (174 atoms): 531 to 1,903 s each on 4 vCPUs (AMD EPYC).", "r²SCAN+rVV10 relaxation of the stack in our DFT code, 16 runs (174 atoms): 108 to 209 s each on 16 vCPUs (AMD EPYC, Intel Xeon)."]}